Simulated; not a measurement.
{"material": "Na(110) on ZrSi₂(001) (C49 structure)", "family": "metal films on ceramics with which they would react", "design": {"metal": "Na(110)", "substrate": "ZrSi2(001)"}, "interface": "Na(110) on ZrSi₂(001) (C49 structure)", "metal_structure": "bcc", "model": "A clean film on a clean face, at 0 K. It is strained to a common cell with at least six of its atoms to a layer, and never to a smaller one or a multiple of that, even where the two lattices match, so it usually meets the face at many different sites. The work of adhesion is the work to part them, or twice the metal's surface energy if that is less. The contact angle follows from it by the Young–Dupré equation.", "method": "r²SCAN+rVV10 with PAW at 450 eV, in the DFT code. The learned potential PET-MAD searched for the face's reconstruction and the film's placing, and DFT relaxed the lowest that it found, with the ceramic's lower half held and the film's outer layers rigid. There is no dipole correction. Each material's crystal and surface energy, and an insulator's band edges, were calculated once beforehand, and aren't among this design's timed runs.", "check_against_measurements": {"summary": "This method failed its check. On 45 pairs that would react, changes in the work of adhesion were 1.3 J/m² from those of liquid drops, mostly read at second hand, where 0.45 was allowed and predicting none gives 0.94. Under half of the large changes had the right sign. The drops' works were divided by 0.78, for temperature. A real drop lies on the products of its reaction, while this film lies on the unreacted crystal. The angle was not scored, and the height and any barrier are unchecked.", "properties": {}}, "caution": "Some of these results are doubtful; see the notes after them.", "work_of_adhesion_J_per_m2": 0.53, "work_to_part_J_per_m2": 1.06, "work_to_part_before_sides_relax_J_per_m2": 1.14, "work_to_part_by_PET_MAD_J_per_m2": 0.96, "given_back_as_sides_relax_J_per_m2": {"film": 0.06, "ceramic": 0.02}, "contact_angle_degrees": 0, "metal_surface_energy_J_per_m2": 0.26, "ceramic_surface_energy_mean_of_both_faces_J_per_m2": 1.75, "first_layer_above_highest_ceramic_atom_angstrom": 2.39, "first_layer_to_nearest_ceramic_atom": {"Na–Zr": {"least_angstrom": 3.4, "mean_angstrom": 3.67, "film_atoms": 11, "film_atoms_near_the_least": 6, "near_means_within_angstrom": 0.35}, "Na–Si": {"least_angstrom": 2.84, "mean_angstrom": 3.08, "film_atoms": 11, "film_atoms_near_the_least": 8, "near_means_within_angstrom": 0.35}}, "in_the_top_angstrom_of_a_cell_of_the_bare_face": "2 Si and 1 Zr", "area_angstrom2": 136.4, "film_principal_strains": [0.0407, -0.0489], "angle_as_laid_between_film_shortest_in_plane_bond_and_face_shortest_repeat_degrees": 32.4, "k_mesh": [3, 2, 1], "crystals": ["ZrSi₂ is indexed in Cmcm, with a = 3.685 Å, b = 14.809 Å, c = 3.661 Å, as DFT relaxed it. It started from the Crystallography Open Database's entry 1532424, which PET-MAD relaxed first."], "structure_relaxed_by_PET_MAD": {"cell_angstrom": [[5.851, -7.151, 0.0], [10.299, 10.727, 0.0], [0.0, 0.0, 31.944]], "elements": ["Zr", "Zr", "Zr", "Zr", "Zr", "Si", "Si", "Si", "Si", "Si", "Si", "Si", "Si", "Si", "Si", "Zr", "Zr", "Zr", "Zr", "Zr", "Si", "Si", "Si", "Si", "Si", "Si", "Si", "Si", "Si", "Si", "Zr", "Zr", "Zr", "Zr", "Zr", "Si", "Si", "Si", "Si", "Si", "Si", "Si", "Si", "Si", "Si", "Zr", "Zr", "Zr", "Zr", "Zr", "Si", "Si", "Si", "Si", "Si", "Si", "Si", "Si", "Si", "Si", "Zr", "Zr", "Zr", "Zr", "Zr", "Si", "Si", "Si", "Si", "Si", "Si", "Si", "Si", "Si", "Si", "Zr", "Zr", "Zr", "Zr", "Zr", "Si", "Si", "Si", "Si", "Si", "Si", "Si", "Si", "Si", "Si", "Na", "Na", "Na", "Na", "Na", "Na", "Na", "Na", "Na", "Na", "Na", "Na", "Na", "Na", "Na", "Na", "Na", "Na", "Na", "Na", "Na", "Na", "Na", "Na", "Na", "Na", "Na", "Na", "Na", "Na", "Na", "Na", "Na", "Na", "Na", "Na", "Na", "Na", "Na", "Na", "Na", "Na", "Na", "Na"], "positions_angstrom": [[5.251, -3.205, 5.695], [6.14, 0.37, 5.695], [14.66, 3.946, 5.695], [7.03, 3.946, 5.695], [7.92, 7.521, 5.695], [10.371, 8.81, 5.5], [6.812, -5.492, 5.5], [9.481, 5.234, 5.5], [7.702, -1.917, 5.5], [8.592, 1.659, 5.5], [3.647, -0.908, 5.736], [4.537, 2.668, 5.736], [13.056, 6.243, 5.736], [11.277, -0.908, 5.736], [12.167, 2.668, 5.736], [1.467, -0.365, 7.399], [8.208, -3.941, 7.399], [10.877, 6.786, 7.399], [9.097, -0.365, 7.399], [9.987, 3.21, 7.399], [6.447, -1.604, 7.464], [7.336, 1.972, 7.464], [5.557, -5.18, 7.464], [8.226, 5.547, 7.464], [9.116, 9.123, 7.464], [3.144, -2.681, 7.385], [4.033, 0.895, 7.385], [12.553, 4.47, 7.385], [4.923, 4.47, 7.385], [11.663, 0.895, 7.385], [5.222, -3.198, 9.293], [6.112, 0.378, 9.293], [14.631, 3.953, 9.293], [7.001, 3.953, 9.293], [7.891, 7.529, 9.293], [10.602, 8.753, 9.293], [7.043, -5.549, 9.293], [9.712, 5.177, 9.293], [7.933, -1.974, 9.293], [8.822, 1.602, 9.293], [3.597, -0.895, 9.293], [4.486, 2.681, 9.293], [13.006, 6.256, 9.293], [11.227, -0.895, 9.293], [12.116, 2.681, 9.293], [1.52, -0.372, 11.102], [8.263, -3.946, 11.104], [10.933, 6.77, 11.097], [9.151, -0.384, 11.103], [10.048, 3.191, 11.104], [6.396, -1.588, 11.15], [7.304, 1.975, 11.152], [5.518, -5.167, 11.153], [8.18, 5.558, 11.144], [9.071, 9.133, 11.151], [3.156, -2.682, 11.077], [4.048, 0.898, 11.079], [12.574, 4.461, 11.084], [4.94, 4.468, 11.082], [11.681, 0.89, 11.084], [5.222, -3.195, 13.048], [6.121, 0.385, 13.059], [14.656, 3.951, 13.057], [7.023, 3.944, 13.037], [7.901, 7.521, 13.048], [10.608, 8.744, 12.941], [7.06, -5.53, 12.951], [9.718, 5.172, 12.929], [7.903, -1.964, 12.959], [8.845, 1.584, 12.952], [3.582, -0.872, 12.991], [4.472, 2.688, 13.013], [12.988, 6.235, 13.001], [11.211, -0.892, 13.014], [12.118, 2.684, 13.02], [1.482, -0.365, 14.687], [8.251, -3.916, 14.72], [10.893, 6.758, 14.692], [9.113, -0.402, 14.719], [10.028, 3.206, 14.692], [6.653, -1.658, 14.947], [7.63, 1.92, 14.936], [5.855, -5.215, 14.945], [8.483, 5.475, 14.9], [9.39, 9.038, 14.931], [2.981, -2.642, 14.602], [3.907, 0.927, 14.67], [12.484, 4.489, 14.706], [4.873, 4.489, 14.666], [11.55, 0.91, 14.682], [20.76, 0.361, 16.841], [18.382, 4.867, 17.599], [17.767, 8.625, 17.829], [21.977, 4.269, 16.852], [20.816, 8.004, 17.582], [20.259, 11.847, 17.634], [23.934, 7.495, 17.244], [23.801, 11.145, 16.86], [21.624, 15.429, 17.602], [27.558, 12.021, 17.603], [14.608, 3.981, 16.884], [12.744, 6.414, 20.477], [17.199, 2.922, 20.643], [16.133, 6.366, 20.366], [20.708, 2.751, 20.228], [19.571, 6.434, 20.607], [18.474, 10.098, 20.687], [22.983, 6.264, 20.437], [21.958, 9.934, 20.44], [20.582, 13.634, 20.64], [25.404, 9.989, 20.304], [24.013, 13.44, 20.316], [19.634, 1.046, 23.468], [18.443, 4.621, 23.468], [17.252, 8.197, 23.468], [21.911, 4.621, 23.468], [20.72, 8.197, 23.468], [19.529, 11.772, 23.468], [24.188, 8.197, 23.468], [22.997, 11.772, 23.468], [21.806, 15.348, 23.468], [26.465, 11.772, 23.468], [14.975, 4.621, 23.468], [12.645, 6.409, 26.444], [17.305, 2.833, 26.444], [16.113, 6.409, 26.444], [20.773, 2.833, 26.444], [19.582, 6.409, 26.444], [18.39, 9.984, 26.444], [23.05, 6.409, 26.444], [21.858, 9.984, 26.444], [20.667, 13.56, 26.444], [25.327, 9.984, 26.444], [24.135, 13.56, 26.444]]}, "structure_relaxed_by_DFT": {"cell_angstrom": [[5.851, -7.151, 0.0], [10.299, 10.727, 0.0], [0.0, 0.0, 31.944]], "elements": ["Zr", "Zr", "Zr", "Zr", "Zr", "Si", "Si", "Si", "Si", "Si", "Si", "Si", "Si", "Si", "Si", "Zr", "Zr", "Zr", "Zr", "Zr", "Si", "Si", "Si", "Si", "Si", "Si", "Si", "Si", "Si", "Si", "Zr", "Zr", "Zr", "Zr", "Zr", "Si", "Si", "Si", "Si", "Si", "Si", "Si", "Si", "Si", "Si", "Zr", "Zr", "Zr", "Zr", "Zr", "Si", "Si", "Si", "Si", "Si", "Si", "Si", "Si", "Si", "Si", "Zr", "Zr", "Zr", "Zr", "Zr", "Si", "Si", "Si", "Si", "Si", "Si", "Si", "Si", "Si", "Si", "Zr", "Zr", "Zr", "Zr", "Zr", "Si", "Si", "Si", "Si", "Si", "Si", "Si", "Si", "Si", "Si", "Na", "Na", "Na", "Na", "Na", "Na", "Na", "Na", "Na", "Na", "Na", "Na", "Na", "Na", "Na", "Na", "Na", "Na", "Na", "Na", "Na", "Na", "Na", "Na", "Na", "Na", "Na", "Na", "Na", "Na", "Na", "Na", "Na", "Na", "Na", "Na", "Na", "Na", "Na", "Na", "Na", "Na", "Na", "Na"], "positions_angstrom": [[5.251, -3.205, 5.695], [6.14, 0.37, 5.695], [14.66, 3.946, 5.695], [7.03, 3.946, 5.695], [7.92, 7.521, 5.695], [10.371, 8.81, 5.5], [6.812, -5.492, 5.5], [9.481, 5.234, 5.5], [7.702, -1.917, 5.5], [8.592, 1.659, 5.5], [3.647, -0.908, 5.736], [4.537, 2.668, 5.736], [13.056, 6.243, 5.736], [11.277, -0.908, 5.736], [12.167, 2.668, 5.736], [1.467, -0.365, 7.399], [8.208, -3.941, 7.399], [10.877, 6.786, 7.399], [9.097, -0.365, 7.399], [9.987, 3.21, 7.399], [6.447, -1.604, 7.464], [7.336, 1.972, 7.464], [5.557, -5.18, 7.464], [8.226, 5.547, 7.464], [9.116, 9.123, 7.464], [3.144, -2.681, 7.385], [4.033, 0.895, 7.385], [12.553, 4.47, 7.385], [4.923, 4.47, 7.385], [11.663, 0.895, 7.385], [5.222, -3.198, 9.293], [6.112, 0.378, 9.293], [14.631, 3.953, 9.293], [7.001, 3.953, 9.293], [7.891, 7.529, 9.293], [10.602, 8.753, 9.293], [7.043, -5.549, 9.293], [9.712, 5.177, 9.293], [7.933, -1.974, 9.293], [8.822, 1.602, 9.293], [3.597, -0.895, 9.293], [4.486, 2.681, 9.293], [13.006, 6.256, 9.293], [11.227, -0.895, 9.293], [12.116, 2.681, 9.293], [1.516, -0.374, 11.115], [8.256, -3.948, 11.116], [10.928, 6.768, 11.111], [9.145, -0.381, 11.118], [10.042, 3.191, 11.119], [6.42, -1.595, 11.137], [7.312, 1.973, 11.135], [5.531, -5.171, 11.136], [8.198, 5.553, 11.13], [9.089, 9.128, 11.135], [3.153, -2.683, 11.092], [4.045, 0.898, 11.094], [12.57, 4.462, 11.1], [4.934, 4.468, 11.096], [11.677, 0.889, 11.099], [5.253, -3.205, 13.032], [6.15, 0.375, 13.045], [14.684, 3.941, 13.042], [7.05, 3.937, 13.021], [7.933, 7.512, 13.036], [10.597, 8.742, 12.919], [7.035, -5.534, 12.925], [9.701, 5.173, 12.912], [7.898, -1.967, 12.943], [8.808, 1.592, 12.929], [3.61, -0.891, 12.977], [4.499, 2.678, 12.99], [13.018, 6.231, 12.988], [11.24, -0.899, 12.991], [12.143, 2.67, 12.999], [1.492, -0.372, 14.646], [8.254, -3.932, 14.68], [10.906, 6.754, 14.658], [9.126, -0.396, 14.68], [10.038, 3.195, 14.65], [6.632, -1.654, 14.916], [7.594, 1.929, 14.909], [5.819, -5.215, 14.906], [8.456, 5.478, 14.871], [9.363, 9.046, 14.896], [3.01, -2.651, 14.581], [3.922, 0.92, 14.628], [12.493, 4.48, 14.662], [4.861, 4.486, 14.618], [11.574, 0.9, 14.648], [20.729, 0.347, 16.882], [18.395, 4.884, 17.564], [17.785, 8.629, 17.78], [21.944, 4.267, 16.884], [20.862, 8.02, 17.531], [20.35, 11.844, 17.585], [23.994, 7.481, 17.256], [23.808, 11.146, 16.894], [21.664, 15.451, 17.556], [27.558, 12.05, 17.568], [14.627, 3.974, 16.915], [12.739, 6.435, 20.415], [17.212, 2.918, 20.599], [16.129, 6.353, 20.281], [20.713, 2.766, 20.157], [19.574, 6.462, 20.532], [18.47, 10.117, 20.616], [22.989, 6.278, 20.378], [21.955, 9.944, 20.38], [20.607, 13.633, 20.569], [25.395, 9.978, 20.204], [24.045, 13.461, 20.235], [19.635, 1.046, 23.477], [18.444, 4.622, 23.477], [17.252, 8.198, 23.477], [21.912, 4.622, 23.477], [20.72, 8.198, 23.477], [19.529, 11.773, 23.477], [24.189, 8.198, 23.477], [22.998, 11.773, 23.477], [21.806, 15.349, 23.477], [26.466, 11.773, 23.477], [14.975, 4.622, 23.477], [12.646, 6.41, 26.453], [17.305, 2.834, 26.453], [16.114, 6.41, 26.453], [20.773, 2.834, 26.453], [19.582, 6.41, 26.453], [18.391, 9.985, 26.453], [23.05, 6.41, 26.453], [21.859, 9.985, 26.453], [20.668, 13.561, 26.453], [25.327, 9.985, 26.453], [24.136, 13.561, 26.453]]}, "work_of_adhesion_is_capped": "The calculated work to part is larger than the metal's own work of cohesion, so the work of adhesion is the latter. The work to part is the interface's, and a margin of under about 0.1 J/m² doesn't settle which would break first.", "notes_on_the_results": {"warnings": ["The first layer's atoms have moved sideways against one another by 0.7 Å in rms, so that layer has turned or rearranged under the rest of the film, and the results are for that structure. In PET-MAD this placing takes 0.96 J/m² to part, against a median of 0.96 for all 16.", "By PET-MAD's energies of known phases, these two would react, by 0.03 eV an atom. This is their contact before any new phase has grown."]}, "run_times": ["search of a film's placings with PET-MAD (134 atoms): 101 s on 16 vCPUs (AMD EPYC).", "r²SCAN+rVV10 relaxation of a slab, 5 runs (44 to 134 atoms): 93 to 879 s each on 16 vCPUs (Intel Xeon)."]}